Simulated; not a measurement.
{"material": "amorphous Si₀.₈B₀.₂O₁.₉ on GaN", "family": "amorphous insulators on GaN and silicon carbide", "design": {"channel": "GaN", "host": "Si", "guest": "B", "share": 0.2, "nitrogen": 0}, "what": "one cell of amorphous Si₀.₈B₀.₂O₁.₉", "formula": "B8O76Si32", "method": "Quenched from the melt with the learned potential PET-MAD, which also gave the vibrations, and relaxed with its cell in r²SCAN (our DFT code). The gap with vibrations is from one snapshot, so its difference from the gap at rest is noisy. A gap is at Γ. It passes over one filled level for every 20 anions, and up to as many empty ones that are spread over fewer than ten atoms. The optical permittivity is from r²SCAN in VASP.", "check_against_measurements": {"summary": "Barriers for holes were compared with 18 photoemission values from three groups, mostly of simple oxides on GaN. A change of insulator within one group's values was 0.63 eV off, against 1.03 eV for predicting no change, but among the metal oxides alone it was hardly better than predicting no change. Barriers for electrons failed the same check (1.6 eV off, no better than no change), and oxynitrides, the interface's own dipole and the other properties are unchecked.", "properties": {"barrier for holes": {"bar": "missed, with an error in a change of 0.63 eV, where 0.5 was allowed and predicting no change gives 1.03", "least_change_taken_as_resolved": "0.65 eV"}}, "failed": {"barrier for electrons": "an error in a change of 1.63 eV, against a bar of 0.50 and 1.60 for predicting no change"}}, "known_limit": "Against 12 measured cases on GaN and SiC, ten of this method's conduction edges were within about 0.8 eV, as often high as low. MgO's was about 3 eV too low, and that of an oxide of Al and Ti 1.5 eV too high. So a change in the barrier for electrons between insulators was no better than predicting none.", "caveats": ["By our own rule, a cell is partly crystallised if its cations' strongest Bragg peak is over half a perfect crystal's. Glassy ones have 0.15 to 0.4 of it, and some lie between.", "The hybrid's gaps of these glasses can miss those of real films by about 2 eV either way. Silica's is 9.9 eV against a measured 8.9 (Afanas'ev and Stesmans, 2000), and MgO's barriers on GaN are 2.3 eV for holes and 0.1 for electrons, against a measured 1.2 and 2.8 (Supardan and colleagues, 2019)."], "quench_ps": 13.8, "partly_crystallised": false, "density_g_cm3": 2.115, "optical_permittivity_zz": 2.12, "gap_ev": {"r2scan": 6.492, "hse06": 7.6, "dielectric_dependent_pbe0": 10.692, "dielectric_dependent_pbe0_with_vibrations": 10.167}, "cations": {"B": {"anions_around": 3.0, "median_bond_angstrom": 1.369}, "Si": {"anions_around": 4.0, "median_bond_angstrom": 1.623}}, "largest_force_left_ev_angstrom": 0.022, "structure_from_learned_potential": {"lattice_angstrom": [[11.98, 0.0, 0.0], [0.0, 11.98, 0.0], [0.0, 0.0, 11.98]], "sites_fractional": [["O", 0.8672, 0.0004, 0.8749], ["B", 0.2093, 0.0342, 0.7422], ["O", 0.4387, 0.9297, 0.5844], ["O", 0.7605, 0.1856, 0.8331], ["Si", 0.8947, 0.4734, 0.8773], ["O", 0.9421, 0.1497, 0.0433], ["Si", 0.859, 0.5598, 0.5018], ["O", 0.7637, 0.5144, 0.5857], ["Si", 0.4618, 0.6828, 0.79], ["O", 0.3443, 0.2328, 0.7486], ["O", 0.3584, 0.7294, 0.508], ["Si", 0.5738, 0.606, 0.9824], ["O", 0.2163, 0.6811, 0.345], ["Si", 0.6118, 0.1471, 0.1376], ["O", 0.0669, 0.9924, 0.9562], ["O", 0.7455, 0.1567, 0.1337], ["Si", 0.344, 0.6677, 0.3874], ["Si", 0.4702, 0.0606, 0.562], ["O", 0.5688, 0.0608, 0.4714], ["Si", 0.1733, 0.785, 0.0305], ["O", 0.2182, 0.3808, 0.7945], ["O", 0.5001, 0.1578, 0.8823], ["O", 0.4414, 0.9454, 0.8998], ["O", 0.0075, 0.5465, 0.8677], ["O", 0.2146, 0.2864, 0.616], ["Si", 0.8862, 0.0819, 0.6182], ["O", 0.5655, 0.7835, 0.4724], ["O", 0.3618, 0.2391, 0.1322], ["Si", 0.9813, 0.7334, 0.1694], ["O", 0.8596, 0.1209, 0.4916], ["O", 0.9153, 0.4603, 0.4293], ["Si", 0.1615, 0.2714, 0.3343], ["O", 0.4345, 0.7272, 0.3038], ["O", 0.9201, 0.3425, 0.8532], ["O", 0.5558, 0.2666, 0.1113], ["O", 0.2972, 0.5088, 0.1814], ["O", 0.8, 0.5721, 0.2137], ["Si", 0.0218, 0.712, 0.6377], ["Si", 0.3286, 0.8795, 0.8685], ["O", 0.1145, 0.7269, 0.9249], ["O", 0.0404, 0.8094, 0.546], ["Si", 0.5525, 0.7855, 0.3369], ["Si", 0.351, 0.4445, 0.2887], ["O", 0.4578, 0.6004, 0.0553], ["B", 0.2576, 0.3026, 0.7205], ["B", 0.1528, 0.0668, 0.9396], ["Si", 0.8099, 0.5904, 0.0792], ["O", 0.2515, 0.8836, 0.98], ["O", 0.6596, 0.7292, 0.2792], ["O", 0.7423, 0.9937, 0.3542], ["O", 0.8086, 0.5154, 0.7797], ["B", 0.0207, 0.444, 0.3902], ["O", 0.914, 0.6776, 0.064], ["O", 0.2688, 0.3528, 0.342], ["Si", 0.8497, 0.265, 0.7683], ["B", 0.7834, 0.4589, 0.6831], ["O", 0.6469, 0.9945, 0.8574], ["O", 0.1285, 0.6575, 0.7067], ["O", 0.3781, 0.5354, 0.3851], ["O", 0.9581, 0.7412, 0.7577], ["B", 0.1232, 0.6173, 0.3251], ["Si", 0.2324, 0.2243, 0.0961], ["O", 0.4593, 0.3804, 0.2378], ["Si", 0.4642, 0.7978, 0.5613], ["Si", 0.9403, 0.0229, 0.9847], ["O", 0.6871, 0.6374, 0.046], ["O", 0.3989, 0.3795, 0.919], ["O", 0.5571, 0.6982, 0.8849], ["O", 0.4421, 0.5478, 0.7761], ["O", 0.0472, 0.34, 0.354], ["O", 0.1748, 0.0976, 0.8311], ["O", 0.5673, 0.0488, 0.0557], ["O", 0.5348, 0.3392, 0.7575], ["Si", 0.6098, 0.0223, 0.3501], ["Si", 0.3229, 0.5861, 0.0728], ["O", 0.1581, 0.2197, 0.2091], ["O", 0.0745, 0.8185, 0.1184], ["O", 0.3531, 0.7508, 0.8345], ["O", 0.1924, 0.069, 0.6346], ["O", 0.579, 0.1214, 0.2655], ["Si", 0.5373, 0.0355, 0.9249], ["O", 0.9767, 0.9814, 0.6132], ["Si", 0.7853, 0.683, 0.293], ["B", 0.9894, 0.9097, 0.5256], ["O", 0.784, 0.3451, 0.681], ["Si", 0.0542, 0.6658, 0.8243], ["O", 0.2609, 0.7031, 0.0924], ["Si", 0.4935, 0.4381, 0.841], ["O", 0.8402, 0.4852, 0.0007], ["O", 0.5906, 0.4844, 0.9224], ["O", 0.911, 0.1037, 0.2741], ["O", 0.2595, 0.5311, 0.9648], ["Si", 0.7589, 0.0506, 0.8121], ["O", 0.8803, 0.7731, 0.2524], ["O", 0.2658, 0.9368, 0.7625], ["Si", 0.4769, 0.2154, 0.7633], ["O", 0.8752, 0.9715, 0.0948], ["O", 0.8026, 0.6513, 0.4217], ["O", 0.5451, 0.9148, 0.3014], ["O", 0.9496, 0.9361, 0.4212], ["Si", 0.866, 0.1002, 0.1469], ["O", 0.9577, 0.6136, 0.574], ["O", 0.9309, 0.1845, 0.6945], ["B", 0.4571, 0.2966, 0.1599], ["O", 0.2099, 0.1113, 0.0269], ["O", 0.5018, 0.7384, 0.6753], ["Si", 0.8664, 0.0384, 0.3843], ["O", 0.2018, 0.3262, 0.0119], ["O", 0.7751, 0.0317, 0.679], ["O", 0.1018, 0.5266, 0.3909], ["Si", 0.2357, 0.1666, 0.551], ["O", 0.5191, 0.1273, 0.6698], ["O", 0.1702, 0.1771, 0.4326], ["Si", 0.2651, 0.403, 0.921], ["O", 0.0505, 0.6404, 0.2404], ["O", 0.3635, 0.1326, 0.5197]]}, "structure_after_r2scan": {"lattice_angstrom": [[12.005, -0.165, -0.051], [-0.165, 12.061, -0.072], [-0.051, -0.072, 11.937]], "sites_fractional": [["O", 0.8655, 0.0059, 0.8781], ["B", 0.2104, 0.026, 0.7396], ["O", 0.4393, 0.9297, 0.5867], ["O", 0.7567, 0.1863, 0.8371], ["Si", 0.8899, 0.4788, 0.8746], ["O", 0.9448, 0.1512, 0.0493], ["Si", 0.868, 0.555, 0.4916], ["O", 0.7763, 0.502, 0.5744], ["Si", 0.4549, 0.6813, 0.7888], ["O", 0.3434, 0.2245, 0.7565], ["O", 0.3533, 0.7348, 0.5004], ["Si", 0.5692, 0.6127, 0.9802], ["O", 0.2163, 0.683, 0.3337], ["Si", 0.6146, 0.1497, 0.1445], ["O", 0.0642, 0.9925, 0.9619], ["O", 0.7484, 0.1576, 0.1393], ["Si", 0.3425, 0.6701, 0.3802], ["Si", 0.4732, 0.0595, 0.5648], ["O", 0.5735, 0.0601, 0.477], ["Si", 0.172, 0.786, 0.0319], ["O", 0.2175, 0.3698, 0.7962], ["O", 0.502, 0.1579, 0.8876], ["O", 0.4412, 0.9446, 0.903], ["O", 0.0056, 0.5491, 0.8659], ["O", 0.2198, 0.2757, 0.6172], ["Si", 0.8851, 0.0833, 0.6247], ["O", 0.5632, 0.7855, 0.4743], ["O", 0.3664, 0.2373, 0.1323], ["Si", 0.9805, 0.7374, 0.1699], ["O", 0.8627, 0.1226, 0.4975], ["O", 0.9235, 0.4607, 0.414], ["Si", 0.1658, 0.2649, 0.3333], ["O", 0.4371, 0.7268, 0.2993], ["O", 0.9135, 0.3479, 0.8579], ["O", 0.5612, 0.2681, 0.1205], ["O", 0.2955, 0.509, 0.178], ["O", 0.7949, 0.579, 0.2085], ["Si", 0.0225, 0.7135, 0.635], ["Si", 0.3282, 0.8772, 0.87], ["O", 0.1082, 0.7317, 0.9252], ["O", 0.0396, 0.8161, 0.5508], ["Si", 0.5538, 0.7876, 0.338], ["Si", 0.3497, 0.4462, 0.2853], ["O", 0.4527, 0.6057, 0.0511], ["B", 0.2589, 0.292, 0.724], ["B", 0.153, 0.0624, 0.9381], ["Si", 0.8036, 0.6011, 0.0747], ["O", 0.251, 0.8839, 0.981], ["O", 0.6627, 0.7351, 0.2841], ["O", 0.7444, 0.9944, 0.3583], ["O", 0.8096, 0.5152, 0.7709], ["B", 0.0283, 0.4383, 0.3788], ["O", 0.9089, 0.6885, 0.0618], ["O", 0.2722, 0.35, 0.3389], ["Si", 0.8456, 0.2662, 0.7724], ["B", 0.7876, 0.4531, 0.6757], ["O", 0.645, 0.9953, 0.8622], ["O", 0.1284, 0.6645, 0.7073], ["O", 0.3738, 0.5392, 0.3823], ["O", 0.954, 0.7364, 0.753], ["B", 0.1243, 0.6155, 0.3129], ["Si", 0.2369, 0.2203, 0.0956], ["O", 0.4591, 0.3869, 0.235], ["Si", 0.46, 0.7992, 0.5601], ["Si", 0.9396, 0.0256, 0.9892], ["O", 0.6823, 0.6493, 0.0442], ["O", 0.3972, 0.3812, 0.9234], ["O", 0.554, 0.7007, 0.8804], ["O", 0.4358, 0.5458, 0.7773], ["O", 0.0522, 0.3308, 0.3553], ["O", 0.1702, 0.0866, 0.827], ["O", 0.5668, 0.0518, 0.0611], ["O", 0.5303, 0.3398, 0.7614], ["Si", 0.613, 0.0233, 0.3546], ["Si", 0.3184, 0.5864, 0.0695], ["O", 0.1622, 0.2112, 0.2079], ["O", 0.0775, 0.8211, 0.1225], ["O", 0.3494, 0.7484, 0.8372], ["O", 0.1967, 0.059, 0.6306], ["O", 0.5839, 0.1227, 0.2725], ["Si", 0.537, 0.0367, 0.9296], ["O", 0.9739, 0.9845, 0.6211], ["Si", 0.7859, 0.686, 0.2934], ["B", 0.9885, 0.9143, 0.532], ["O", 0.7809, 0.3401, 0.6811], ["Si", 0.051, 0.6683, 0.8223], ["O", 0.2567, 0.7014, 0.0895], ["Si", 0.4895, 0.4398, 0.8427], ["O", 0.831, 0.4972, 0.9945], ["O", 0.5875, 0.4908, 0.9229], ["O", 0.9143, 0.1048, 0.2793], ["O", 0.2541, 0.5276, 0.9618], ["Si", 0.7565, 0.0522, 0.8158], ["O", 0.8835, 0.7761, 0.2563], ["O", 0.268, 0.932, 0.7622], ["Si", 0.4764, 0.2138, 0.7689], ["O", 0.8732, 0.9737, 0.0981], ["O", 0.8057, 0.6463, 0.4191], ["O", 0.5465, 0.916, 0.3038], ["O", 0.9504, 0.9402, 0.4266], ["Si", 0.8674, 0.1018, 0.1518], ["O", 0.9681, 0.6129, 0.5626], ["O", 0.929, 0.1864, 0.7031], ["B", 0.4604, 0.2985, 0.162], ["O", 0.2175, 0.1096, 0.0206], ["O", 0.4911, 0.7351, 0.6725], ["Si", 0.8691, 0.0403, 0.3892], ["O", 0.2034, 0.3227, 0.016], ["O", 0.7722, 0.0324, 0.6821], ["O", 0.1114, 0.519, 0.3705], ["Si", 0.2403, 0.1582, 0.5494], ["O", 0.5194, 0.1273, 0.6749], ["O", 0.1761, 0.171, 0.43], ["Si", 0.2634, 0.3989, 0.9229], ["O", 0.0454, 0.6402, 0.235], ["O", 0.3681, 0.1285, 0.5194]]}, "run_times": ["r²SCAN and HSE06 on the channel's crystal in our DFT code (4 atoms): 11 s on 16 vCPUs (Intel Xeon).", "melt, quench and vibrations of the glass with PET-MAD, 6 runs (116 atoms): 1,017 to 2,958 s each on 4 vCPUs (AMD EPYC, Intel Xeon).", "r²SCAN relaxation of the glass in our DFT code, 6 runs (116 atoms): 87 to 425 s each on 16 vCPUs (AMD EPYC, Intel Xeon).", "levels of the glass in our DFT code, once with HSE06 and twice with dielectric-dependent PBE0, 6 runs (116 atoms): 215 to 599 s each on 16 vCPUs (AMD EPYC, Intel Xeon).", "melt and quench of the insulator on the channel with PET-MAD, 10 runs (293 atoms): 1,166 to 1,856 s each on 16 vCPUs (AMD EPYC).", "r²SCAN relaxation of the stack in our DFT code, 10 runs (383 atoms): 202 to 1,067 s each on 16 vCPUs (AMD EPYC, Intel Xeon)."]}